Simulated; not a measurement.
{"step": "SiCl4* → SiCl3* + Cl*", "face": "Ni(111)", "about": "Part of a network of reactions for the thermal atomic layer deposition of Ni on itself. The slab was cut from the crystal at rev-vdW-DF2's lattice (a = 3.497 Å), and is 6.1 Å thick, with its lowest 50% of atoms held. It's a magnet in rev-vdW-DF2, with up to 0.7 μB on an atom, and the learned potentials that proposed its structures take no spin. In rev-vdW-DF2's tests of this slab with Cl, CO and an adatom, a finer k-mesh than the energies' moved an energy of adsorption by up to 0.01 eV (0.8%), a wider cell (where the site was the same) by 0.007 eV (0.4%), and more held layers by 0.01 eV (0.6%), where the percentages are of those energies' mean size. r²SCAN+rVV10 makes the clean slab a stronger magnet than rev-vdW-DF2 does (0.81 μB an atom against 0.65), and can stand apart on it: counted from CH₄ and H₂, it puts a C atom 0.48 eV higher, against at most 0.13 on the pure metals without spin.", "method": "Plane-wave PAW DFT in our DFT code. rev-vdW-DF2 made the structures and vibrations, from starts that learned potentials proposed, and r²SCAN+rVV10, optB88-vdW and RPBE are single points on those structures. optB88-vdW is close kin to rev-vdW-DF2, so their agreement shows little, and RPBE has no dispersion, so it binds large fragments too weakly. A star marks what is adsorbed. Each fragment is alone in its cell on a clean face, where a film that grows is crowded and rough. Energies are electronic, with no zero-point energy unless they say so. The slab is Ni64, with its lowest 32 atoms held, in a cell of 0.85 nm² by 25 Å, with a dipole correction. Its k-mesh is 2×2 shifted for structures and 3×3 shifted for energies, which are extrapolated from a Gaussian smearing of 0.2 eV. Each energy had a search for lower electronic states. rev-vdW-DF2's also tested for a magnet, and the other methods have spin only where it found one. Wavenumbers are with the slab held still, so by the reduced mass the stretch of a bond to one of its atoms is too low, by up to about half where that atom is much the lighter. Reactants and products are each at their lowest found, and apart, from runs that aren't among those timed here. For a metal complex that any cycle doses, a whole silane, H2, O2, O3 and N2O, that is only among the forms in which it lands from the gas. Free molecules and solids were relaxed in rev-vdW-DF2 too, in cells and meshes of their own, and each method has one cutoff for them and the slab. Atoms count as bonded within 1.22 times the sum of their covalent radii plus 0.1 Å, and hollows of different stacking aren't told apart.", "search": "The learned potential PET-MAD began 18 scans and 40 guesses with the bonds half made, and refined the lowest, which it also tried at 24 other places. Another learned potential climbed from 32 copies of the lowest tops. DFT tried 2 of the lowest paths, and a lower one may exist. Moves between sites and conformers are taken to be faster than the step. One calculator jumped between all these structures, which is the likely cause of any warning on its trajectory's energy.", "known_errors": ["Against 15 barriers of small molecules on Ru, Rh, Ir and NiAl, derived from measurements (three are those of functionals that match molecular beams, one of them RPBE), the mean absolute error was 0.41 eV (46% of the mean size) in rev-vdW-DF2, 0.50 (55%) in r²SCAN+rVV10, 0.35 (39%) in optB88-vdW and 0.16 (18%) in RPBE. On average rev-vdW-DF2 put the 7 from the gas 0.56 eV (77%) too low, the 5 splittings on the surface 0.29 eV (31%) too low and the 3 recombinations 0.28 eV (22%) too high. In rev-vdW-DF2, 29 differences between them of over 0.2 eV (0.87 on average) were 58% off, and 86% had the right sign. So rev-vdW-DF2 missed our pass mark (0.2 eV and 25%, with differences under 50% off and 85% right in sign). RPBE met it. Trends between faces are barely tested. No measured case had a halogen, a precursor or a large ligand, or was on Mo or a silicide.", "A random 162 steps were searched again on PET-MAD alone, about three times as hard and from another seed. In rev-vdW-DF2 its top was over 0.1 eV lower (about 14% of a typical barrier) in 24, and that much higher in 11. Only 10 of the lower ones were converged saddles that lead to the products, and those were at most 0.5 eV lower.", "As a test of the program alone, VASP made r²SCAN+rVV10 single points on the same structures for 1099 steps of smaller fragments without spin. Its barriers differed from our DFT code's by a mean 0.004 eV (0.6% of their mean size), and by at most 0.03."], "outcome": "The top is a saddle that was converged on DFT's forces, with a negative curvature along its mode. DFT relaxations from its two sides gave the structures before and after it. Those could stop at 0.05 eV/Å, so either may be a shelf and no true minimum.", "top_above_the_reactants_eV": {"rev-vdW-DF2": 0.35, "r²SCAN+rVV10": 0.33, "optB88-vdW": 0.41, "RPBE": 0.89, "range": "0.56 eV, 113% of their mean size (0.08 eV without RPBE)"}, "top_above_the_free_molecule_eV": {"rev-vdW-DF2": -0.09, "r²SCAN+rVV10": -0.24, "optB88-vdW": -0.17, "RPBE": 1.23, "range": "1.47 eV, 340% of their mean size (0.15 eV without RPBE)", "signs": "differ, but only by RPBE's"}, "reaction_energy_eV": {"rev-vdW-DF2": -1.59, "r²SCAN+rVV10": -1.86, "optB88-vdW": -1.42, "RPBE": -0.75, "range": "1.11 eV, 79% of their mean size (0.44 eV without RPBE)", "signs": "agree"}, "rates": {"about": "By transition-state theory, at kT/h over the highest in free energy of the top and the two sides, with no tunnelling, diffusion or count of equivalent paths. Where two fragments meet, a constant is per site, and is to be multiplied by both coverages. The adsorbate's atoms vibrate harmonically on a rigid slab, with imaginary modes and those under 50 cm⁻¹ raised to that, which understates the entropy of what is loosely bound.", "°C": [200, 300, 400], "forward": {"rev-vdW-DF2_zero_point_change_to_the_top_eV": -0.03, "rev-vdW-DF2_prefactor_over_the_top_at_300_°C_per_s": "2.0e+12", "log10_rate_constant_per_s": {"rev-vdW-DF2": [8.8, 9.4, 9.9], "r²SCAN+rVV10": [9.1, 9.6, 10.1], "optB88-vdW": [8.2, 8.9, 9.5], "RPBE": [3.1, 4.7, 5.9], "range": [6.0, 4.9, 4.2], "range_without_RPBE": [0.9, 0.7, 0.6]}}, "backward": {"rev-vdW-DF2_zero_point_change_to_the_top_eV": 0.02, "rev-vdW-DF2_prefactor_over_the_top_at_300_°C_per_s": "2.5e+12", "log10_rate_constant_per_s": {"rev-vdW-DF2": [-8.4, -4.8, -2.3], "r²SCAN+rVV10": [-11.1, -7.0, -4.1], "optB88-vdW": [-7.3, -3.8, -1.4], "RPBE": [-5.2, -2.2, 0.0], "range": [5.9, 4.8, 4.1], "range_without_RPBE": [3.8, 3.2, 2.7]}}, "from_the_gas": {"about": "Of an ideal gas that is trapped at every collision, and then either leaves or takes this step, on 15 sites a nm².", "collisions_per_site_and_s_at_10_Pa": [6200.0, 5600.0, 5200.0], "log10_chance_per_collision": {"rev-vdW-DF2": [-2.8, -2.7, -2.7], "r²SCAN+rVV10": [-1.2, -1.4, -1.6], "optB88-vdW": [-2.0, -2.1, -2.1], "RPBE": [-16.8, -14.3, -12.5], "range": [15.6, 12.9, 10.9], "range_without_RPBE": [1.6, 1.3, 1.1]}}}, "in_rev-vdW-DF2": {"apart": {"SiCl4*": "no bond to the slab", "Cl*": "Cl to 3 Ni", "SiCl3*": "Si to 3 Ni; Cl to 1 Ni (×2)"}, "along_the_path": {"before": {"eV_against_the_top_on_the_structures_mesh": -0.33, "parting_Cl1–Si2_Å": 2.04, "bonded": "no bond to the slab"}, "top": {"eV_against_the_top_on_the_structures_mesh": 0.0, "parting_Cl1–Si2_Å": 2.09, "bonded": "Cl to 1 Ni (×3)"}, "after": {"eV_against_the_top_on_the_structures_mesh": -1.9, "parting_Cl1–Si2_Å": 3.79, "bonded": "Cl to 3 Ni; Si to 3 Ni; Cl to 1 Ni (×2)"}}, "at_the_top": {"bonds_to_the_slab_Å": {"Cl1–Ni(s)": [2.53], "Cl4–Ni(s)": [2.53], "Cl5–Ni(s)": [2.54]}, "own_bonds_Å": {"Cl1–Si2": 2.09, "Si2–Cl3": 2.06, "Si2–Cl4": 2.09, "Si2–Cl5": 2.09}, "bader_charge_e": -0.1, "bader_charges_e": {"Cl1": -0.69, "Si2": 2.67, "Cl3": -0.71, "Cl4": -0.69, "Cl5": -0.69}, "work_function_eV": {"clean": 5.33, "with_it": 4.8}, "d_band_centre_of_the_bonded_atoms_when_clean_eV": -1.46, "moment_of_the_cell_μB": {"clean": 41.45, "with_it": 40.93}, "largest_move_of_a_slab_atom_Å": 0.07, "wavenumbers_cm-1": "113i 22 23 43 62 63 125 125 144 200 201 314 504 504 509", "structure_Å": "Cl1 0.00 0.00 2.57; Si2 2.05 0.00 2.98; Cl3 2.05 0.00 5.04; Cl4 3.07 1.77 2.57; Cl5 3.07 -1.78 2.57; Ni(s) -0.39 -0.02 0.07; Ni(s) 3.29 2.11 0.07; Ni(s) 3.29 -2.15 0.07"}}, "notes": ["SiCl4* is taken as it lands from the gas, with no full bond from its Si to the slab. A form with one may be much lower, and may be the one in which it lands on another face.", "In RPBE the reactant lies above the free molecule at this structure, so that method's rates here mean little."], "run_times": ["a search for a fragment's poses with the learned potential PET-MAD (69 atoms): 422 s on 16 vCPUs (AMD EPYC).", "a search for a step's saddles with the learned potential PET-MAD (69 atoms): 1,533 s on 16 vCPUs (Intel Xeon).", "rev-vdW-DF2 search for a saddle and its ends in our DFT code, with the learned potential PET-MAD choosing the steps, 2 runs (69 atoms): 1,396 to 2,998 s each on 16 vCPUs (AMD EPYC, Intel Xeon).", "rev-vdW-DF2 relaxation of a slab in our DFT code (64 atoms): 78 s on 16 vCPUs (AMD EPYC).", "rev-vdW-DF2 single point on a slab in our DFT code, with a search for lower electronic states, 3 runs (64 to 69 atoms): 123 to 237 s each on 16 vCPUs (AMD EPYC, Intel Xeon).", "r²SCAN+rVV10 single point on a slab in our DFT code, with a search for lower electronic states, 2 runs (64 to 69 atoms): 859 to 1,345 s each on 16 vCPUs (AMD EPYC, Intel Xeon).", "optB88-vdW single point on a slab in our DFT code, with a search for lower electronic states, 2 runs (64 to 69 atoms): 346 to 463 s each on 16 vCPUs (Intel Xeon).", "RPBE single point on a slab in our DFT code, with a search for lower electronic states, 2 runs (64 to 69 atoms): 187 to 256 s each on 16 vCPUs (Intel Xeon).", "searches for saddles and their ends with a learned potential, and not DFT (69 atoms): 17 s on one shared H100.", "rev-vdW-DF2 force constants of an adsorbate by finite differences in our DFT code (69 atoms): 1,207 s on 16 vCPUs (Intel Xeon)."]}